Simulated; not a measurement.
{"formula": "LaCu0.75Pt0.25Ge2", "space_group": "Cmcm", "property": "random alloy", "of": {"alloy": "LaCu1-xPtxGe2", "x": 0.25}, "method": {"name": "r²SCAN on a special quasirandom cell of 64 atoms, at 0 K and without the entropy of mixing", "program": "The DFT code, and icet 4.0 for the arrangement", "known_error": "We have no test on such alloys, and in our tests on eight alloys of two metals, the mixing energy missed the measured or fitted one by 17 meV per atom on average, and by 48 in Cu–Au."}, "notes": ["Neither end member was found to have moments, and the cell was calculated without spin.", "The cell holds only 4 Pt atoms, so it is a rough stand-in for a random alloy.", "The distances are means over each shared site's 5 nearest atoms.", "The formation energy is relative to double hcp La, fcc Cu, fcc Pt and diamond Ge."], "structure": {"cell": {"a": 4.408, "b": 17.188, "c": 4.305}, "sites": [["La", "4c", 0, 0.1066, 0.25], [{"Cu": 0.75, "Pt": 0.25}, "4c", 0, 0.3209, 0.25], ["Ge", "4c", 0, 0.4613, 0.25], ["Ge", "4c", 0, 0.7511, 0.25]], "relaxed_in": "r²SCAN", "starting_structure": "one between the relaxed LaCuGe2 and LaPtGe2, both begun in the structure of LaCuGe2, which is a calculated one from the Materials Project"}, "values": {"mixing_energy_meV_per_atom": 3.9, "interaction_parameter_eV_per_shared_site": 0.084, "formation_energy_eV_per_atom": -0.757, "density_g_per_cm3": 7.75, "volume_Å3_per_atom": 20.38, "volume_above_vegards_law_percent": 0.0, "mean_nearest_neighbour_distances_Å": {"Cu–Ge": 2.47, "Pt–Ge": 2.51}}, "ground_state": {"method": "r²SCAN", "program": "dft", "energy_above_hull_meV_per_atom": 4}, "notes_on_the_results": {"notes": ["The mixing energy takes the end members on the cell's own k-points, and would be 3.6 meV per atom with them on their usual meshes. In our tests on small cells of metals, the k-points left errors of up to 4 meV per atom in the mixing energy.", "The structure is the supercell's average, in LaCuGe2's symmetry, and the atoms lie up to 0.11 Å from its sites. A learned potential took the relaxation's first steps, and DFT finished it."]}, "run_times": {"this_property": ["r²SCAN single point, 5 runs (8 atoms): from 13 s (64 k-points, spin-polarised) to 39 s (512 k-points) on 4 vCPUs (AMD EPYC), summing to 1.8 min.", "r²SCAN relaxation, 2 runs (8 atoms, 5 steps): 10 s (280 k-points) and 15 s (512 k-points) on 16 vCPUs (AMD EPYC).", "r²SCAN single point with band energies, 2 runs (8 atoms, 270 k-points): 10 s (bands at 238 k-points) and 23 s (bands at 738 k-points) on 16 vCPUs (AMD EPYC).", "r²SCAN single point with band energies, 2 runs (8 atoms, 270 k-points): 16 s (bands at 37 k-points) and 20 s (bands at 58 k-points) on 4 vCPUs (AMD EPYC).", "The learned potential PET-MAD, first guess at the structure, which DFT may not use (8 atoms): 11 s on 4 vCPUs (AMD EPYC).", "r²SCAN single point, 11 runs (8 atoms): from 10 s (216 k-points, light settings) to 37 s (640 k-points) on 4 vCPUs (AMD EPYC), summing to 3.4 min.", "r²SCAN single point, 5 runs: from 15 s (16 atoms, 108 k-points, spin-polarised, light settings) to 3.3 min (64 atoms, 80 k-points) on 16 vCPUs (AMD EPYC), summing to 4.4 min.", "r²SCAN relaxation, 2 runs: 13 s (8 atoms, 280 k-points, 6 steps) and 4.8 min (64 atoms, 36 k-points, 5 steps) on 16 vCPUs (AMD EPYC).", "r²SCAN single point with band energies (8 atoms, 280 k-points, bands at 238 k-points): 8 s on 16 vCPUs (AMD EPYC).", "The learned potential PET-MAD, relaxations of the shaken end members, with the choice of their supercell (64 atoms): 34 s on 4 vCPUs (AMD EPYC).", "icet and the learned potential PET-MAD, search for a special quasirandom structure, and its relaxation to start DFT from (64 atoms): 42 s on 4 vCPUs (AMD EPYC).", "Together these used 3.3 vCPU-hours.", "Its runs, timed or not, include those on its pure end members."]}}